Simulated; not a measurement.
{"formula": "Ti2Pd2Au2InAl", "space_group": "P-4m2", "property": "orbital make-up of the electronic states", "method": {"name": "r²SCAN, with Löwdin's projections of the states", "program": "our DFT code", "known_error": "In our tests on 61 crystals, our DFT code and VASP agreed within 0.05 eV on a centre and 1 point on a share nine times in ten, but another choice of orbitals often changes a share by 10 to 60% of itself, and typically moves a centre by 0.1 eV, or by 0.3 for an early metal's d and 0.7 for a metal's p."}, "notes": ["Our DFT code projects the states on free atoms' orbitals, made orthogonal by Löwdin's method, and our own script averages over energy, so counts and shares are approximate.", "A shell's centre is the mean energy of the middle 80% of its filled states, over all its element's atoms, and its marks are the means around their 10% and 90% points. Its count includes its share of the bonds, so a formally empty shell has one too.", "Energies are from the Fermi level, and states are counted down to −12 eV, or −17 for Ti 3d, In 5s, In 5p and Al 3p. A shell may have gaps between its marks, so its centre is a mean and needn't be a level. Weight in a distant band can pull a mark far out, and the centre too.", "Densities of states are of both spins, and are converged to about 5%, except beside narrow peaks and in dips. Those at the Fermi level are averaged over about 0.1 eV, so beside a steep edge they take in its tail.", "The rest of the states lies in shells that aren't named, such as most elements' outer s, or in no orbital, as between the atoms. Most metals' empty p shells aren't projected on, so their neighbours' counts and shares take in part of that weight.", "These states are calculated without spin–orbit coupling, which would split Au 5d and In 5p."], "caution": "The crystal's structure or ground state is in some doubt; see the notes after the results.", "structure": {"cell": {"a": 4.42, "c": 6.733}, "sites": [["Ti", "1a", 0, 0, 0], ["Ti", "1c", 0.5, 0.5, 0.5], ["Pd", "2g", 0, 0.5, 0.2775], ["Au", "2g", 0, 0.5, 0.7353], ["In", "1b", 0.5, 0.5, 0], ["Al", "1d", 0, 0, 0.5]], "relaxed_in": "r²SCAN", "starting_structure": "a calculated one from the Open Quantum Materials Database"}, "values": {"filled_shells": {"Ti 3d": {"electrons_per_atom": 2.8, "centre_eV": -2.1, "lower_mark_eV": -5.9, "upper_mark_eV": -0.2}, "Pd 4d": {"electrons_per_atom": 9.3, "centre_eV": -3.54, "lower_mark_eV": -5.3, "upper_mark_eV": -2.0}, "Au 5d": {"electrons_per_atom": 9.5, "centre_eV": -5.61, "lower_mark_eV": -6.5, "upper_mark_eV": -3.6}, "In 5s": {"electrons_per_atom": 1.2, "centre_eV": -6.59, "lower_mark_eV": -8.8, "upper_mark_eV": -2.1}, "In 5p": {"electrons_per_atom": 2.6, "centre_eV": -3.43, "lower_mark_eV": -6.8, "upper_mark_eV": -0.7}, "Al 3p": {"electrons_per_atom": 2.6, "centre_eV": -3.74, "lower_mark_eV": -6.8, "upper_mark_eV": -0.6}}, "states_at_the_fermi_level_per_eV_per_atom": 0.52, "mean_states_per_eV_per_atom_in_ranges_from_the_fermi_level": {"−1.5 to 0 eV": 0.59, "−0.3 to 0 eV": 0.58, "0 to 0.3 eV": 0.45, "0 to 1.5 eV": 0.96}, "shares_at_the_fermi_level_percent": {"Ti 3d": 61, "Pd 4d": 11, "Al 3p": 7, "Au 5d": 6, "In 5p": 5, "the rest": 8}, "states_at_the_fermi_level_per_eV_per_atom_of_its_element": {"Ti 3d": 1.28, "Pd 4d": 0.23, "Au 5d": 0.13, "In 5s": 0.018, "In 5p": 0.23, "Al 3p": 0.31}}, "ground_state": {"method": "r²SCAN", "program": "our DFT code", "energy_above_hull_meV_per_atom": 60, "magnetic_order": "ferromagnetic", "kind_of_order_is_decided_in_this_method": false}, "notes_on_the_results": {"notes": ["Within 1.5 eV of the Fermi level the density of states, per eV and atom and averaged over about 0.1 eV, is highest (1.68) at +1.05 eV. Within 1.5 eV of the Fermi level it is lowest (0.42) at +0.25 eV.", "The remaining notes are on the crystal's structure and ground state.", "The magnetic order is undecided, since the lowest states are too close to rank with confidence. DFT often gives a metal weak moments that the real one lacks, so this one's may not be real."]}, "run_times": {"this_property": ["Our DFT code, r²SCAN single point with density of states (8 atoms, 384 k-points, 2,250-point k-mesh for the density of states, spin-polarised): 66 s on 16 vCPUs (AMD EPYC)."]}}